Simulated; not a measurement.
{"formula": "La3SbAs2", "space_group": "Immm", "property": "plasma frequency and Fermi velocity", "method": {"name": "r²SCAN+rVV10", "program": "The DFT code and BoltzTraP2 26.3.1", "known_error": "In our tests on 28 metals, its plasma frequencies missed the measured ones by 13% in the median and were mostly too high, most of all in the magnets Fe and FeSn, at 1.7 and 2.6 times the measured."}, "notes": ["BoltzTraP2 interpolated the bands from 1178 irreducible k-points. The sums over the Fermi surface are at 300 K, without spin–orbit coupling. The plasma frequency is Drude's, unscreened. All electrons are taken to have one mean free path λ, which isn't calculated. Correlations that make electrons heavier are left out."], "caution": "Some of these results are doubtful; see the notes after them.", "values": {"plasma_frequency_eV": 0.67, "rms_fermi_velocity_1e5_m_per_s": 3.42, "resistivity_times_mean_free_path_1e-16_ohm_m2": 395, "lowest_plasma_frequency_eV": 0.64, "highest_plasma_frequency_eV": 0.7, "resistivity_times_mean_free_path_along_best_axis_1e-16_ohm_m2": 367, "resistivity_times_mean_free_path_along_worst_axis_1e-16_ohm_m2": 420}, "structure": {"cell": {"a": 4.436, "b": 6.314, "c": 13.371}, "sites": [["La", "2a", 0, 0, 0], ["La", "4i", 0, 0, 0.3241], ["Sb", "2d", 0.5, 0, 0.5], ["As", "4j", 0.5, 0, 0.165]], "relaxed_in": "r²SCAN+rVV10", "starting_structure": "a calculated one from the Alexandria database"}, "ground_state": {"method": "r²SCAN+rVV10", "program": "dft", "energy_above_hull_meV_per_atom": 24, "magnetic_order": "none"}, "notes_on_the_results": {"notes": ["The plasma frequency is 0.70 eV along a, 0.67 along b and 0.64 along c, with a root mean square of 0.67. On their own k-mesh, these sums have 0.046 states per eV and atom at the Fermi level.", "The resistivity times λ is 367 × 10⁻¹⁶ Ω m² along a, 401 along b and 420 along c, with a harmonic mean of 395.", "In this method it has few carriers, whose number rests on a slight overlap of the bands, so these figures are only rough.", "The remaining notes are on the crystal's structure and ground state.", "The ground state's bands, in r²SCAN+rVV10, touch or overlap only slightly, and that functional can close a real gap."]}, "run_times": {"this_property": ["r²SCAN+rVV10 single point with band energies (6 atoms, 243 k-points, bands at 77 k-points): 18 s on 4 vCPUs (AMD EPYC).", "r²SCAN+rVV10 single point with band energies, 6 runs (6 atoms, 243 k-points): from 8 s (bands at 192 k-points) to 25 s (bands at 1,178 k-points) on 16 vCPUs (AMD EPYC), summing to 80 s.", "BoltzTraP2, band interpolation and Boltzmann transport, 4 runs (6 atoms, 5 bands): from 3 s (77 irreducible k-points) to 7 s (1,178 irreducible k-points) on 4 vCPUs (AMD EPYC), summing to 17 s.", "Together these used 24 vCPU-minutes."]}}